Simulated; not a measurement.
{"material": "amorphous SiO₂/largely crystalline HfO₂ with an oxide layer of 50% Dy and 50% In, at 3.6×10¹⁴ cations/cm²", "family": "thinner and thicker dipole layers between amorphous silica and largely crystalline hafnia", "design": {"dopant": "Dy", "codopant": "In", "share": 50, "cations": 4}, "added_cations_1e14_per_cm2": {"Dy": 1.81, "In": 1.81}, "method": "Learned potentials made this structure. NEP89 quenched the two films, and PET-MAD relaxed them, and then, with every mass set to 25 u, melted the middle of the stack at 5000 K, held it at 3200 K for 4.5 ps, cooled it to 1400 K in 9 ps and then to 100 K, and relaxed it. r²SCAN in our DFT code at 500 eV (PAW, Γ point, dipole correction) then relaxed it for up to 12 steps, towards 0.12 eV/Å. Atoms tagged 0 stayed where the potentials put them, and those tagged 2 moved as one body. The undoped stacks' and crystalline oxides' values were calculated beforehand in our DFT code, with the same PAW files. A threshold shift is the vacuum step of a blank, which is the same stack with a layer of HfO₂, less this stack's. The learned potential is poor for open 4f shells, so it melted Y in place of Dy, and only the DFT relaxation tells the two apart. There Dy is trivalent, with its 4f electrons held in the core, so their levels are left out of the gap. The blank's layer has as many cations as this one. What HSE06 adds to the blank is taken from a blank with eight. No cell was tested for whether bonds still join the silica to the hafnia.", "check_against_measurements": "At this dose the method failed its check. With La, Al and Y, mean shifts from the blank were 0.165 V off, where predicting no shift gives 0.166, though the three came out in the measured order. From the stack with no layer, which wasn't the check's zero, they were 0.05 V off. The measured values were interpolated or scaled from other doses, and the other elements and quantities are unchecked at this one. Measured with Dy alone, in other stacks: about −0.25 V from a 1 nm cap, of which an unknown share reached the interface (Van Elshocht et al., Journal of Vacuum Science and Technology B 27, 209, 2009). No measured shift was compared for In.", "limits": "There is no silicon channel, gate metal or fixed charge, and the layer was put at the interface by hand. The potentials have no explicit long-range electrostatics. PET-MAD's energies favour large dipoles more than r²SCAN's do, so it probably exaggerates differences between layers. The slab's free faces can set its gap. The melt's height is fixed by an assumed volume for each oxide, which the added thickness mostly repeats.", "note": "This is one small glass. Its step scatters from glass to glass by 0.6 to 1.2 V, depending on the layer, so only the mean of many is a prediction. A state's shares are as our DFT code divides it among the atoms, and another division would give other shares.", "caution": "Some of these results are doubtful; see the notes after them.", "zero_of_the_shifts": "The blank only adds HfO₂ to HfO₂, which should shift nothing, yet its vacuum step lies 0.21 ± 0.05 V from that of the stack with no layer, for an unknown cause. So the zero of these shifts is unsure by about that much, and those from the blank were mostly more negative than the measured ones. This layer's mean shift is negative from the blank and positive from the stack with no layer, so the calculation doesn't show which way it moves a threshold.", "threshold_shift_of_all_cells_V": {"mean": -0.118, "standard_error": 0.064, "cells": 128, "mean_from_the_stack_with_no_layer": 0.095}, "r2SCAN": {"vacuum_step_hafnia_less_silica_eV": -1.137, "slab_gap_eV": 3.42, "highest_filled_state_shares": {"Si": 0.0, "O": 0.95, "Hf": 0.05, "Dy": 0.0, "In": 0.0}, "lowest_empty_state_shares": {"Si": 0.04, "O": 0.54, "Hf": 0.05, "Dy": 0.01, "In": 0.35}, "threshold_shift_V": -0.407, "largest_force_left_eV_per_angstrom": 0.184, "dopants": {"Dy": {"effective_coordination_number": 5.86, "oxygen_bond_angstrom": 2.259, "share_of_its_oxygens_on_Si": 0.38, "share_of_its_oxygens_on_Hf": 0.77}, "In": {"effective_coordination_number": 4.12, "oxygen_bond_angstrom": 2.071, "share_of_its_oxygens_on_Si": 0.56, "share_of_its_oxygens_on_Hf": 0.67}}, "Si_O_Si_bridges": 40, "oxygens_on_one_Si": 16, "O_O_bonds": 0}, "structure_from_the_learned_potentials": {"cell_angstrom": [10.5, 10.5, 28.0], "elements": "Si O Si Si Si O O O O Si O O Si O O O O O Si O O Si O O Si Si O Si O Si O O O O Si O O Si O Si O O O Si Si O Si Si Si O Si O O O Si O O O O O O O O Si O O O O O Si O O O Hf Hf Hf Hf Hf Hf O Hf O Hf O O O O O Hf Hf O O O O Hf O O O Hf O O O O O Hf O O O O Hf Hf Hf Hf O O O O O O O O Hf O Hf O O O Hf O O O O Hf O O O O Hf O Hf O O Hf O O O Dy O O O In In Dy O", "tags": "1111011000111011111000110010011000100100011110010011110001100100001101111212212111112121222112222111121212112122121122111121122111221122222212221111111111", "positions_angstrom": [[10.037, 8.258, 11.762], [7.616, 0.495, 11.854], [6.578, 9.812, 11.338], [2.615, 7.831, 9.437], [8.864, 7.868, 6.45], [0.438, 9.54, 11.511], [1.075, 4.664, 11.828], [5.533, 2.681, 6.787], [7.373, 4.471, 6.147], [2.384, 2.802, 9.002], [0.41, 6.999, 12.684], [9.408, 4.45, 10.321], [5.847, 4.081, 11.588], [10.433, 10.126, 8.678], [1.904, 7.085, 10.686], [8.703, 1.399, 9.77], [9.541, 7.646, 10.33], [3.267, 9.326, 9.56], [8.11, 7.588, 9.547], [9.747, 3.645, 5.498], [7.304, 3.575, 8.591], [9.928, 2.061, 5.878], [7.09, 3.024, 11.24], [0.01, 2.709, 16.812], [4.35, 5.27, 8.907], [6.373, 3.944, 7.297], [3.05, 6.334, 12.859], [0.784, 9.171, 7.666], [3.167, 4.187, 8.788], [10.244, 10.41, 15.01], [0.352, 0.062, 16.524], [6.188, 0.344, 5.768], [8.029, 0.079, 7.614], [1.421, 7.861, 8.351], [0.088, 3.62, 11.009], [2.064, 2.247, 7.539], [4.922, 0.519, 8.121], [6.69, 2.674, 16.525], [10.311, 8.581, 6.529], [8.949, 4.845, 6.28], [3.718, 6.763, 8.986], [2.84, 2.061, 16.036], [8.774, 8.441, 12.7], [8.414, 4.702, 9.096], [4.154, 0.229, 9.524], [1.906, 10.106, 6.982], [2.13, 1.106, 6.406], [8.244, 1.883, 11.235], [5.07, 1.144, 6.621], [5.334, 5.141, 7.638], [1.713, 6.171, 11.992], [3.342, 9.324, 12.548], [5.312, 0.057, 10.647], [7.604, 6.035, 9.579], [7.746, 10.481, 6.008], [3.649, 1.097, 5.822], [9.071, 6.394, 5.774], [5.163, 4.812, 10.273], [3.233, 1.568, 9.764], [9.815, 1.931, 7.507], [0.899, 1.515, 5.407], [2.514, 1.662, 13.518], [9.45, 4.824, 7.837], [9.256, 0.728, 8.446], [8.181, 7.773, 7.934], [7.981, 8.925, 5.568], [6.412, 5.162, 12.639], [9.685, 2.505, 11.845], [8.751, 1.072, 5.291], [9.451, 3.856, 16.419], [7.153, 8.717, 10.244], [1.055, 2.936, 9.914], [3.339, 3.915, 17.954], [6.871, 9.141, 22.28], [10.311, 7.433, 18.425], [8.621, 6.557, 21.181], [5.118, 1.305, 21.179], [3.332, 5.689, 18.649], [5.118, 6.554, 21.182], [8.044, 3.281, 15.731], [7.097, 5.316, 18.492], [1.173, 9.015, 18.593], [7.557, 8.55, 14.27], [3.504, 7.595, 17.692], [1.617, 10.436, 22.65], [1.495, 6.37, 19.09], [10.374, 5.148, 20.702], [0.469, 7.216, 16.535], [10.37, 9.144, 22.281], [1.618, 6.555, 21.186], [10.366, 10.397, 20.697], [0.082, 1.258, 14.192], [4.717, 3.225, 12.38], [3.367, 10.392, 20.695], [10.37, 3.891, 22.283], [6.87, 2.418, 20.891], [1.617, 2.742, 22.706], [5.22, 6.155, 19.128], [5.309, 7.765, 16.535], [5.639, 8.906, 18.46], [6.556, 3.494, 17.91], [8.62, 7.992, 22.708], [3.29, 10.341, 17.3], [5.118, 10.434, 22.652], [7.243, 10.16, 18.09], [10.37, 7.674, 20.891], [6.121, 8.997, 12.698], [6.822, 8.997, 16.265], [8.617, 10.434, 22.656], [3.803, 9.444, 18.9], [8.62, 1.306, 21.18], [3.37, 9.141, 22.279], [10.43, 0.227, 18.504], [1.619, 7.995, 22.709], [4.78, 0.994, 19.015], [8.418, 6.78, 14.766], [6.871, 10.391, 20.695], [3.368, 7.667, 20.894], [2.502, 4.138, 14.471], [8.629, 1.016, 18.981], [9.057, 9.137, 18.142], [3.925, 2.892, 14.133], [10.369, 2.425, 20.888], [3.26, 1.921, 17.986], [8.539, 6.679, 19.12], [6.87, 7.668, 20.892], [8.616, 5.183, 22.652], [4.281, 7.885, 13.306], [3.756, 8.274, 15.181], [1.637, 1.334, 19.016], [5.119, 2.742, 22.705], [3.365, 5.14, 20.699], [1.198, 2.717, 15.082], [5.586, 3.162, 15.389], [6.867, 5.142, 20.697], [3.368, 2.418, 20.892], [5.117, 5.183, 22.655], [3.368, 3.89, 22.282], [8.621, 2.742, 22.708], [1.616, 1.307, 21.177], [6.248, 6.02, 16.782], [5.12, 7.993, 22.706], [6.869, 3.889, 22.28], [1.619, 5.184, 22.662], [0.796, 9.264, 14.428], [8.956, 4.943, 17.464], [1.974, 8.88, 16.337], [8.726, 10.005, 14.966], [5.885, 7.216, 14.536], [10.292, 4.459, 15.093], [10.409, 6.521, 14.7], [1.691, 10.459, 12.79], [6.884, 5.224, 14.694], [6.767, 1.11, 16.808]]}, "structure_after_r2SCAN": {"cell_angstrom": [10.5, 10.5, 28.0], "elements": "Si O Si Si Si O O O O Si O O Si O O O O O Si O O Si O O Si Si O Si O Si O O O O Si O O Si O Si O O O Si Si O Si Si Si O Si O O O Si O O O O O O O O Si O O O O O Si O O O Hf Hf Hf Hf Hf Hf O Hf O Hf O O O O O Hf Hf O O O O Hf O O O Hf O O O O O Hf O O O O Hf Hf Hf Hf O O O O O O O O Hf O Hf O O O Hf O O O O Hf O O O O Hf O Hf O O Hf O O O Dy O O O In In Dy O", "tags": "1111011000111011111000110010011000100100011110010011110001100100001101111212212111112121222112222111121212112122121122111121122111221122222212221111111111", "positions_angstrom": [[9.849, 8.28, 11.784], [7.587, 0.433, 11.833], [6.498, 9.795, 11.333], [2.613, 7.833, 9.429], [8.864, 7.868, 6.45], [0.164, 9.62, 11.57], [1.0, 4.686, 11.828], [5.533, 2.681, 6.787], [7.373, 4.471, 6.147], [2.384, 2.802, 9.002], [0.268, 7.029, 12.608], [9.367, 4.433, 10.324], [5.871, 4.104, 11.613], [10.433, 10.126, 8.678], [1.883, 7.114, 10.68], [8.684, 1.386, 9.765], [9.445, 7.67, 10.33], [3.262, 9.328, 9.555], [8.033, 7.582, 9.535], [9.747, 3.645, 5.498], [7.304, 3.575, 8.591], [9.928, 2.061, 5.878], [7.016, 2.945, 11.241], [-0.059, 2.905, 16.755], [4.35, 5.27, 8.907], [6.373, 3.944, 7.297], [2.874, 6.417, 12.907], [0.784, 9.171, 7.666], [3.167, 4.187, 8.788], [9.926, 10.403, 15.06], [-0.063, -0.023, 16.606], [6.188, 0.344, 5.768], [8.029, 0.079, 7.614], [1.421, 7.861, 8.351], [0.053, 3.605, 11.004], [2.064, 2.247, 7.539], [4.922, 0.519, 8.121], [6.536, 2.627, 16.565], [10.311, 8.581, 6.529], [8.949, 4.845, 6.28], [3.718, 6.763, 8.986], [2.573, 1.932, 15.956], [8.585, 8.301, 12.75], [8.402, 4.706, 9.087], [4.132, 0.24, 9.515], [1.906, 10.106, 6.982], [2.13, 1.106, 6.406], [8.203, 1.841, 11.232], [5.07, 1.144, 6.621], [5.334, 5.141, 7.638], [1.591, 6.211, 11.972], [3.085, 9.495, 12.608], [5.269, 0.092, 10.651], [7.559, 6.023, 9.55], [7.746, 10.481, 6.008], [3.649, 1.097, 5.822], [9.071, 6.394, 5.774], [5.14, 4.791, 10.29], [3.222, 1.578, 9.759], [9.815, 1.931, 7.507], [0.899, 1.515, 5.407], [2.218, 1.87, 13.358], [9.45, 4.824, 7.837], [9.256, 0.728, 8.446], [8.181, 7.773, 7.934], [7.981, 8.925, 5.568], [6.583, 5.184, 12.557], [9.654, 2.477, 11.833], [8.751, 1.072, 5.291], [9.326, 3.994, 16.349], [7.041, 8.681, 10.239], [1.049, 2.955, 9.912], [2.915, 3.728, 18.0], [6.373, 8.93, 22.327], [9.808, 7.005, 18.258], [8.123, 6.346, 21.228], [4.621, 1.094, 21.226], [2.836, 5.508, 18.659], [4.621, 6.343, 21.229], [7.88, 3.339, 15.835], [6.549, 5.261, 18.57], [0.72, 8.697, 18.561], [7.274, 8.495, 14.28], [3.109, 7.425, 17.677], [1.12, 10.225, 22.697], [0.995, 6.118, 19.094], [9.876, 4.937, 20.749], [0.159, 7.05, 16.415], [9.872, 8.933, 22.328], [1.121, 6.344, 21.233], [9.868, 10.186, 20.744], [-0.125, 1.249, 14.275], [4.747, 3.382, 12.559], [2.87, 10.182, 20.742], [9.872, 3.68, 22.33], [6.373, 2.207, 20.938], [1.119, 2.531, 22.753], [4.724, 5.974, 19.168], [4.919, 7.691, 16.509], [5.224, 8.799, 18.379], [6.418, 3.402, 17.977], [8.123, 7.782, 22.755], [2.811, 10.191, 17.345], [4.621, 10.223, 22.698], [6.885, 9.989, 18.011], [9.873, 7.463, 20.938], [5.93, 9.015, 12.679], [6.445, 8.933, 16.192], [8.12, 10.223, 22.702], [3.375, 9.287, 18.921], [8.123, 1.095, 21.228], [2.872, 8.93, 22.326], [10.01, -0.154, 18.594], [1.122, 7.784, 22.756], [4.249, 0.836, 19.044], [8.079, 6.743, 14.854], [6.374, 10.18, 20.742], [2.871, 7.456, 20.94], [2.479, 4.172, 14.586], [8.206, 0.729, 19.015], [8.611, 8.84, 18.056], [3.77, 2.833, 14.178], [9.871, 2.214, 20.935], [2.736, 1.726, 17.978], [8.026, 6.47, 19.168], [6.373, 7.457, 20.939], [8.119, 4.972, 22.7], [4.005, 8.018, 13.328], [3.437, 8.332, 15.19], [1.143, 1.103, 19.052], [4.622, 2.531, 22.752], [2.868, 4.93, 20.746], [1.01, 2.813, 14.993], [5.42, 3.139, 15.456], [6.369, 4.931, 20.744], [2.871, 2.208, 20.939], [4.62, 4.972, 22.702], [2.87, 3.679, 22.33], [8.123, 2.531, 22.755], [1.119, 1.096, 21.224], [5.864, 5.951, 16.797], [4.622, 7.782, 22.753], [6.372, 3.678, 22.328], [1.122, 4.974, 22.709], [0.461, 9.252, 14.45], [8.948, 5.18, 17.351], [1.558, 8.725, 16.351], [8.398, 10.022, 14.896], [5.551, 7.158, 14.493], [10.039, 4.476, 14.891], [10.055, 6.553, 14.539], [1.382, 10.564, 12.866], [6.566, 5.174, 14.67], [6.547, 1.052, 16.787]]}, "notes_on_the_results": {"known_limit": "Where our DFT code holds a lanthanide's 4f shell in the core, it uses pslibrary's PAW files with an added f projector. That projector was set by agreement with VASP, so a repeat in VASP isn't wholly independent. "}, "run_times": ["melt and quench of 2 cells with the learned potential PET-MAD, 64 runs (154 atoms): 1,740 to 5,097 s each on 4 vCPUs (AMD EPYC, Intel Xeon).", "r²SCAN relaxation in our DFT code, 128 runs (154 atoms): 79 to 1,364 s each on 16 vCPUs (AMD EPYC, Intel Xeon).", "HSE06 single point in our DFT code, 4 runs (154 atoms): 399 to 471 s each on 16 vCPUs (AMD EPYC)."]}